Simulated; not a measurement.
{"formula": "MgHg2S3", "space_group": "Imm2", "property": "point defect", "of": {"defect": "N on S's site", "site": ["S", "2b", 0, 0.5, 0.2739]}, "method": {"name": "HSE06 supercell at one k-point, with the atoms held where r²SCAN+rVV10 left them after a search in PBEsol, and corrected for its size", "program": "VASP 6.6.1, with our DFT code for the band gap and the permittivities, and pydefect 0.10.1 for the correction"}, "notes": ["Charges from +3 to −1 were calculated, in a supercell of 48 atoms whose images lie 10.1 Å apart. There, at one mean-value k-point, away from Γ, VASP relaxed 17 defect structures with PBEsol, and then, with r²SCAN+rVV10, the best at each charge that the defect held. A relaxation stops, often at its first step in the second functional, once it is predicted to gain under 4 meV more in the first or 8 meV in the second, and that gain is counted. One that runs out of steps may have up to 50 meV left. The size correction (after Kumagai and Oba) uses a static permittivity of 13.0 to 15.6 by axis. Of two sites it is on the one that is lowest at a charge of −1, by 0.22 eV in PBEsol. Its other charges were started only there, and on another site its levels may differ.", "Each charge's spin was chosen at a k-point that splits degenerate levels, and in PBEsol unless another came close there, so a higher one may be the true one. Only the nearest neighbours are listed, so longer bonds may be left out.", "The remaining notes are on the crystal's structure and ground state.", "Without spin–orbit coupling, a narrow gap in r²SCAN+rVV10 of a compound of Sb, Te, Hg or Tl can be too wide as well as too narrow."], "caution": "Some of these results are doubtful; see the notes after them.", "values": {"host_band_gap_eV": 1.54, "stable_charges": [3, 2, -1], "further_charges_may_be_stable": true, "transition_levels": [{"charges": "+3/+2", "above_valence_band_eV": 0.4, "below_conduction_band_eV": 1.13}, {"charges": "+2/-1", "above_valence_band_eV": 0.63, "below_conduction_band_eV": 0.91}]}, "structure": {"cell": {"a": 4.125, "b": 12.313, "c": 5.781}, "sites": [["Mg", "2a", 0, 0, 0], ["Hg", "4d", 0, 0.3348, 0.0057], ["S", "2b", 0, 0.5, 0.2739], ["S", "4d", 0, 0.161, 0.2455]], "relaxed_in": "r²SCAN+rVV10", "starting_structure": "a calculated one from the Alexandria database"}, "ground_state": {"method": "r²SCAN+rVV10", "program": "our DFT code", "energy_above_hull_meV_per_atom": 54, "magnetic_order": "none"}, "notes_on_the_results": {"notes": ["VASP then ran HSE06 on five of the defect's structures and on the perfect cell, with the atoms held. Those are the states that were stable in r²SCAN or might become so, and the hybrid hasn't tested any other charge. The valence-band top is the perfect cell's highest level, moved by r²SCAN's step from its k-point to the true top, and the gap of 1.5 eV is HSE06's by our DFT code. These values leave out spin–orbit coupling, which narrows the ground state's gap by 0.02 eV.", "As the Fermi level rises through the gap, the defect's charge goes from +3 to +2, then −1. (+3/+2) lies 0.40 eV above the valence-band top and 1.13 eV below the conduction-band bottom. (+2/−1) lies 0.63 eV above the valence-band top and 0.91 eV below the conduction-band bottom. It takes more than one electron at once (negative U), and there the charge +1 lies 0.04 eV higher and 0 lies 0.55 eV higher.", "Counting from the valence-band top, the study from r²SCAN+rVV10's energies, in the same gap, has (+3/+2) at 0.33 eV; (+2/−1) at 0.45 eV.", "At a charge of −1, it has 2 Mg at 2.03 Å and 2 Hg at 2.18 Å, where S had 2 Mg at 2.44 Å and 2 Hg at 2.56 Å. At a charge of +2, with one unpaired electron and 64% of the atoms' spin on one N, it has 1 S at 1.64 Å and 2 Mg at 2.07 Å, where S had 2 Mg at 2.44 Å and 2 Hg at 2.56 Å (of which 2 Hg are now 3.71 to 4.44 Å away), and lies 1.4 Å off the site, and one S atom has moved 1.1 Å towards the defect's site. At a charge of +3, with two unpaired electrons and 90% of the atoms' spin on one N and one S, it has 1 S at 1.56 Å and 2 Mg at 2.11 to 2.14 Å, where S had 2 Mg at 2.44 Å and 2 Hg at 2.56 Å (of which 2 Hg are now 3.72 to 4.38 Å away), and lies 1.3 Å off the site, and one S atom has moved 1.4 Å towards the defect's site.", "Another form of this crystal is 1 meV per atom lower, so this one may be unstable to a distortion that this supercell can't hold."], "on_the_method": {"known_error": "Only two deep acceptors' levels were checked, which were 0.06 and 0.13 eV deeper than measured."}}, "run_times": {"this_property": ["Our DFT code, r²SCAN single point, 2 runs (6 atoms): 4 s (64 k-points) and 12 s (243 k-points) on 4 vCPUs (Intel Xeon 6975P-C).", "Our DFT code, r²SCAN single point with band energies (6 atoms, 144 k-points, bands at 162 k-points): 7 s on 16 vCPUs (AMD EPYC).", "Our DFT code, r²SCAN single point with band energies (6 atoms, 144 k-points, bands at 4 k-points): 7 s on 4 vCPUs (Intel Xeon Platinum 8488C).", "Our DFT code, HSE06 single point (6 atoms, 135 k-points): 48 s on 16 vCPUs (AMD EPYC).", "Our DFT code, r²SCAN single point with band energies (6 atoms, 135 k-points, bands at 4 k-points): 10 s on 4 vCPUs (AMD EPYC).", "Our DFT code, r²SCAN DFPT Γ-point phonons, permittivity and Born charges with their ground state (6 atoms, 144 k-points, 972-point k-mesh for the density and further k-points of its own for the field's response): 58 s on 16 vCPUs (AMD EPYC).", "pydefect, finite-size charge corrections, 25 runs: 2 to 4 s each on 4 vCPUs (AMD EPYC), summing to 72 s.", "Its runs, timed or not, include those on the perfect crystal, and the semilocal search for the defect's structures."]}}